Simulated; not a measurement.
{"formula": "K3YSb2Te6", "space_group": "C2/m", "property": "Mössbauer parameters", "of": {"nucleus": "121Sb"}, "method": {"name": "r²SCAN+rVV10", "program": "dft", "known_error": "In our tests its isomer shifts missed 16 measured ones by 0.5 mm/s on average, and its quadrupole couplings missed 83 measured ones of various elements, three of them Sb's, by 10% in the median."}, "notes": ["The parameters are for atoms at rest. Velocities are for the γ ray of 37.13 keV. The coupling is eQVzz, for the ground level's tabulated quadrupole moment Q of −543 mb (Stone, IAEA, INDC(NDS)-0833, 2021).", "The isomer shift is against InSb, from the density at the nucleus by a straight line that is fitted to the measured shifts of 16 sites. In our tests that line put InSb itself at +0.47 mm/s, and not at zero. How well it ranks similar crystals hasn't been tested.", "Spin–orbit coupling is left out, which can move the gradients at and beside Sb and Te. In our tests it moved some heavy elements' by next to nothing, and Bi's in Bi₂Se₃ by over half.", "The remaining notes are on the crystal's structure and ground state.", "The gap in r²SCAN+rVV10 is typically 20 to 30% too narrow, by our tests.", "With spin–orbit coupling a gap in r²SCAN+rVV10 is usually too narrow, so it needn't be nearer the real one than the gap without."], "values": {"sites": {"Sb": {"isomer_shift_mm_per_s": -7.24, "quadrupole_coupling_mm_per_s": 0.47, "Vzz_1e21_V_per_m2": -1.08, "asymmetry": 0.02, "Vzz_axis": "at 56° to its shortest bond (to Te)"}}}, "structure": {"cell": {"a": 7.745, "b": 13.414, "c": 8.512, "beta": 107.65}, "sites": [["K", "2a", 0, 0, 0], ["K", "4g", 0, 0.3326, 0], ["Y", "2d", 0, 0.5, 0.5], ["Sb", "4h", 0, 0.1667, 0.5], ["Te", "4i", 0.2354, 0, 0.7096], ["Te", "8j", 0.237, 0.3327, 0.7091]], "relaxed_in": "r²SCAN+rVV10", "starting_structure": "a calculated one from the Alexandria database"}, "ground_state": {"method": "r²SCAN+rVV10", "program": "dft", "energy_above_hull_meV_per_atom": 2, "magnetic_order": "none"}, "notes_on_the_results": {"notes": ["By Löwdin's projections, Sb's valence shell holds 1.96 s and 2.58 p electrons, of which the p orbital along the axis of Vzz holds 0.87 electrons, and the two across it 0.85 each on average. These counts move charge from anions to cations, so they compare only between sites with like neighbours, and to about 0.03 electron. In our tests an imbalance of under 0.2 electron followed the gradient poorly. In a few test crystals an s electron was worth about −19 mm/s of shift, and a p electron +1."]}, "run_times": {"this_property": ["r²SCAN+rVV10 single point with electric field gradients (12 atoms, 100 k-points): 13 s on 16 vCPUs (AMD EPYC).", "r²SCAN+rVV10 single point (12 atoms, 100 k-points): 16 s on 16 vCPUs (AMD EPYC).", "Together these used 7.7 vCPU-minutes."]}}